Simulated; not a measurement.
{"formula": "PtGeSe", "space_group": "Pca2_1", "property": "point defect", "of": {"defect": "interstitial H"}, "method": {"name": "HSE06 supercell at one k-point, with the atoms held where r²SCAN left them after a search in PBEsol, and corrected for its size", "program": "VASP 6.6.1, with our DFT code for the band gap and the permittivities, and pydefect 0.10.1 for the correction", "known_error": "Hydrogen's levels were 0.09 eV from measured ones on average in eight semiconductors."}, "notes": ["Charges from +1 to −1 were calculated, in a supercell of 48 atoms whose images lie 10.5 Å apart. There, at one mean-value k-point, away from Γ, VASP relaxed 13 defect structures with PBEsol, and then, with r²SCAN, the best at each charge that the defect held. A relaxation stops, often at its first step in the second functional, once it is predicted to gain under 4 meV more in the first or 8 meV in the second, and that gain is counted. One that runs out of steps may have up to 50 meV left. The size correction (after Kumagai and Oba) uses a static permittivity of 23 to 26 by axis.", "This method can miss carriers that trap themselves on low-spin Co in its oxides, so it may miss one on Pt here, and a shallow level may in truth be deep.", "Only its likeliest places were calculated, so a lower one may have been missed. Only the nearest neighbours are listed, so longer bonds may be left out.", "A shallow level's depth isn't the hybrid's own, since the model takes its mass and permittivity from the study in r²SCAN."], "caution": "Some of these results are doubtful; see the notes after them.", "structure": {"cell": {"a": 6.054, "b": 6.111, "c": 6.025}, "sites": [["Pt", "4a", -0.0095, 0.2605, 0], ["Ge", "4a", 0.1177, 0.6253, 0.1212], ["Se", "4a", 0.1166, 0.1368, 0.3886]], "relaxed_in": "r²SCAN", "starting_structure": "a measured one from the Crystallography Open Database"}, "values": {"host_band_gap_eV": 0.85, "stable_charges": [1, 0], "transition_levels": [{"charges": "+1/0", "above_valence_band_eV": 0.85, "below_conduction_band_eV": 0.0, "kind": "shallow donor"}]}, "ground_state": {"method": "r²SCAN", "program": "our DFT code", "energy_above_hull_meV_per_atom": 0, "magnetic_order": "none"}, "notes_on_the_results": {"notes": ["VASP then ran HSE06 on two of the defect's structures and on the perfect cell, with the atoms held. Those are the states that were stable in r²SCAN or might become so, and the hybrid hasn't tested any other charge. The valence-band top is the perfect cell's highest level, moved by r²SCAN's step from its k-point to the true top, and the gap of 0.9 eV is HSE06's by our DFT code. These values leave out spin–orbit coupling, which hardly changes the ground state's gap.", "As the Fermi level rises through the gap, the defect's charge goes from +1 to 0. (+1/0) is shallow: no deeper state of its electron was found, and a hydrogen-like model with a calculated band mass of 0.19 free-electron masses binds it by under 0.01 eV. No negative state was found to be stable in the gap.", "Counting from the valence-band top, the study from r²SCAN's energies, in the same gap, has (+1/0) shallow, under 0.01 eV from the conduction-band bottom by a hydrogen-like model.", "At a charge of +1, it has 1 Pt at 1.57 Å and 1 Ge at 1.86 Å.", "In HSE06 some of the charge is in a band at a charge of 0, so that state is left out.", "These further numbers aren't settled. A state at a charge of 0 isn't counted, since some of the charge is in a band. If it is counted, then by HSE06's own states, at +1 and 0, (+1/0) lies 0.28 eV inside the conduction band. The energy of so spread an electron depends on the cell. At its one k-point, the perfect crystal's lowest empty level lies 0.54 eV above the conduction-band bottom, and the electron gains up to 0.15 eV by exchange with itself.", "The remaining notes are on the crystal's structure and ground state.", "At its size, the gap in r²SCAN is typically 20 to 40% too narrow, by our tests, and can be under half the real one."]}, "run_times": {"this_property": ["Our DFT code, HSE06 single point with band energies (12 atoms, 5×5×5 k-mesh, bands at 6 k-points): 4.4 min on 16 vCPUs (AMD EPYC).", "Our DFT code, HSE06 single point (12 atoms, 5×5×5 k-mesh): 2.8 min on 16 vCPUs (AMD EPYC).", "Our DFT code, r²SCAN single point with band energies (12 atoms, 5×5×5 k-mesh, bands at 4 k-points): 18 s on 4 vCPUs (AMD EPYC).", "Our DFT code, r²SCAN DFPT Γ-point phonons, permittivity and Born charges with their ground state (12 atoms, 96 k-points, 8×8×8 k-mesh for the density and further k-points of its own for the field's response): 3.2 min on 16 vCPUs (AMD EPYC).", "pydefect, finite-size charge corrections, 14 runs: 2 s each on 4 vCPUs, summing to 28 s.", "Its runs, timed or not, include those on the perfect crystal, and the semilocal search for the defect's structures."]}}